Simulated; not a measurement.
{"fragment": "COOH", "formula": "CHO2", "covered_by": "(Cp)*, 2 in the cell, or 1.3 a nm²", "abbreviations": {"Cp": "cyclopentadienyl, C5H5"}, "face": "Rh(111)", "about": "Part of a network of reactions for the thermal atomic layer deposition of Rh on itself. The slab was cut from the crystal at rev-vdW-DF2's lattice (a = 3.811 Å), and is 6.6 Å thick, with its lowest 50% of atoms held. In rev-vdW-DF2's tests of this slab with Cl, CO and an adatom, a finer k-mesh than the energies' moved an energy of adsorption by up to 0.01 eV (0.6%), a wider cell (where the site was the same) by 0.04 eV (2.1%), and more held layers by 0.06 eV (3.0%), where the percentages are of those energies' mean size. The clean slab has no moment in rev-vdW-DF2, but r²SCAN+rVV10 has a magnetic state that is 3 meV an atom lower, which isn't used.", "method": "Plane-wave PAW DFT in our DFT code. rev-vdW-DF2 made the structures and vibrations, from starts that learned potentials proposed, and r²SCAN+rVV10, optB88-vdW and RPBE are single points on those structures. optB88-vdW is close kin to rev-vdW-DF2, so their agreement shows little. RPBE has no dispersion, so it binds large fragments too weakly, to the slab and to each other. A star marks what is adsorbed. Energies are electronic, with no zero-point energy unless they say so. PET-MAD ran with D3 dispersion. The slab is Rh100, with its lowest 50 atoms held, in a cell of 1.57 nm² by 22.5 Å, with a dipole correction. Its k-mesh is 2×2 shifted for structures and 3×3 for energies, which are extrapolated from a Gaussian smearing of 0.2 eV. Each energy had a search for lower electronic states. rev-vdW-DF2's also tested for a magnet, and the other methods have spin only where it found one. In a bond or a structure the slab's atoms are marked (s) and the layer's (l), and z is from the slab's highest atom under the layer alone. Atoms count as bonded within 1.22 times the sum of their covalent radii plus 0.1 Å, and hollows of different stacking aren't told apart. Wavenumbers are with the slab held still, so by the reduced mass the stretch of a bond to one of its atoms is too low, by up to about half where that atom is much the lighter. The layer is held still too, so the stretch of a heavy atom's bond to one of its light atoms can be several times too low. The layer's copies are spectators, and whatever the equation names is added to them. Every structure has that same count, which stay whole on the slab but are arranged anew, and its energy is taken against the layer alone, as its own search arranged it, which needn't be the lowest way. What is added can squeeze the spectators into the rest of a small cell, which can cost more than on a wide face at this coverage. Only a metal atom that is added, bare or in a complex, may bond to spectators, and not if one of its ligands is their like. Any other bond to one counts as another species, and so as another step. Whether such a layer would form, or last at a process's temperature, isn't tested here.", "the_layer_alone_in_rev-vdW-DF2": {"copies_by_their_bonds": {"C to 1 Rh (×5)": 2}}, "known_errors": ["Against 9 binding energies of H, O and small molecules on Ru, Rh and Ir, derived from measurements, the mean absolute error was 0.33 eV (29% of the mean size) in rev-vdW-DF2, 0.49 (43%) in r²SCAN+rVV10, 0.33 (29%) in optB88-vdW and 0.29 (25%) in RPBE. In rev-vdW-DF2, all of them were too strong. RPBE's error is mostly that of NH₃ and two alkanes, which it binds too weakly or not at all. In rev-vdW-DF2, 7 differences between them of over 0.2 eV (0.61 on average) were 25% off, and 100% had the right sign. So rev-vdW-DF2 missed our pass mark (0.2 eV and 25%, with differences under 50% off and 85% right in sign). Trends between faces are barely tested. No measured case had a halogen, a precursor or a large ligand, or was on Mo or a compound.", "That check is of clean faces. Among spectators only two values were checked, water's binding among O on Ru and CO's barrier to burning among O on Rh (with 0.44 of a layer, against the measured 0.5), and the mean absolute error was 0.18 eV (20% of the mean size) in rev-vdW-DF2, 0.33 (37%) in r²SCAN+rVV10, 0.18 (21%) in optB88-vdW and 0.27 (30%) in RPBE. These are too few for a pass.", "A lower arrangement may exist. A fragment that is no step's reactant has seldom had such a start.", "Of 161 random states and tops on covered faces, a search twice as long from another seed found one lower by over 0.1 eV for 29 (18%), by 1.12 eV at most, and only a higher one for 25. It found one for 1 of the 2 that had none.", "In 14 random cases with no spin in the narrower cells, VASP's r²SCAN+rVV10 gave the saddles' heights over their two ends within 0.008 eV of this program's on average (1.0% of their mean size), and 0.04 eV at worst."], "search": "The learned potential PET-MAD relaxed 73 starts, and then 32 changes to the lowest. Some were set aside, as it bonded to a spectator (2 starts); a spectator broke up (2 starts). Another learned potential relaxed the lowest again. DFT relaxed 4 of the proposed structures.", "reaction": "2 H2O(g) + CH4(g) → COOH* + 3.5 H2(g)", "its_energy_eV": {"covered": {"rev-vdW-DF2": 1.08, "r²SCAN+rVV10": 1.13, "optB88-vdW": 1.0, "RPBE": 2.0, "range": "1.00 eV, 77% of their mean size (0.13 eV without RPBE)", "signs": "agree"}, "clean": {"rev-vdW-DF2": 1.16, "r²SCAN+rVV10": 1.21, "optB88-vdW": 1.09, "RPBE": 2.01}}, "rise_from_the_clean_face_eV": {"rev-vdW-DF2": -0.07, "r²SCAN+rVV10": -0.07, "optB88-vdW": -0.09, "RPBE": -0.01, "range": "0.08 eV, of values near zero (0.02 eV without RPBE)", "signs": "too near zero to tell"}, "in_rev-vdW-DF2": {"bonded": "O to 1 Rh; C to 1 Rh", "bonded_on_the_clean_face": "O to 1 Rh; C to 1 Rh", "bonds_to_the_slab_Å": {"O1–Rh(s)": [2.2], "C2–Rh(s)": [1.96]}, "own_bonds_Å": {"O1–C2": 1.26, "C2–O3": 1.34, "O3–H4": 0.98}, "bader_charge_e": -0.32, "bader_charges_e": {"O1": -1.09, "C2": 1.28, "O3": -1.08, "H4": 0.57}, "work_function_eV": {"the_layer_alone": 4.38, "with_it": 4.5}, "wavenumbers_cm-1": "52 129 157 266 333 485 589 692 1110 1221 1449 3518", "to_the_nearest_spectators_Å": ["O1–H(l) 2.20", "O1–H(l) 3.50"], "structure_Å": "O1 0.00 0.00 1.97; C2 0.65 -1.06 1.77; O3 1.01 -1.76 2.86; H4 1.49 -2.55 2.54; Rh(s) -0.26 0.70 -0.10; Rh(s) 1.10 -1.62 -0.05; H(l) 1.12 1.83 2.45; H(l) -3.46 -0.37 2.36"}, "notes": ["Some of the clean face's values are from a cell of another width."], "run_times": ["a search for a fragment's layers with the learned potential PET-MAD (160 atoms): 1,438 s on 16 vCPUs (AMD EPYC).", "anneals by molecular dynamics, and relaxations with a learned potential, and not DFT (120 atoms): 133 s on one shared H100.", "relaxations with a learned potential, and not DFT, 2 runs (120 to 124 atoms): 1 to 2 s each on one shared H100.", "rev-vdW-DF2 relaxation of a slab in our DFT code, 8 runs (120 to 124 atoms): 124 to 513 s each on 16 vCPUs (AMD EPYC, Intel Xeon).", "rev-vdW-DF2 single point on a slab in our DFT code, with a search for lower electronic states, 4 runs (120 to 124 atoms): 63 to 3,073 s each on 16 vCPUs (AMD EPYC, Intel Xeon).", "a search for a fragment's poses with the learned potential PET-MAD (104 atoms): 664 s on 16 vCPUs (AMD EPYC).", "a search for a fragment's poses among spectators with the learned potential PET-MAD (124 atoms): 749 s on 16 vCPUs (Intel Xeon).", "r²SCAN+rVV10 single point on a slab in our DFT code, with a search for lower electronic states, 2 runs (120 to 124 atoms): 813 to 1,072 s each on 16 vCPUs (Intel Xeon).", "optB88-vdW single point on a slab in our DFT code, with a search for lower electronic states, 2 runs (120 to 124 atoms): 145 to 168 s each on 16 vCPUs (AMD EPYC).", "RPBE single point on a slab in our DFT code, with a search for lower electronic states, 2 runs (120 to 124 atoms): 151 to 152 s each on 16 vCPUs (AMD EPYC, Intel Xeon).", "rev-vdW-DF2 force constants of an adsorbate by finite differences in our DFT code (124 atoms): 843 s on 16 vCPUs (AMD EPYC)."]}